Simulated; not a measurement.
{"formula": "Ti4Cr2Ge3C3", "space_group": "C2/c", "property": "plasma frequency and Fermi velocity", "method": {"name": "r²SCAN", "program": "The DFT code and BoltzTraP2 26.3.1", "known_error": "In our tests on 28 metals, its plasma frequencies missed the measured ones by 13% in the median and were mostly too high, most of all in the magnets Fe and FeSn, at 1.7 and 2.6 times the measured."}, "notes": ["BoltzTraP2 interpolated the bands from 523 irreducible k-points. The sums over the Fermi surface are at 300 K, without spin–orbit coupling. The plasma frequency is Drude's, unscreened. All electrons are taken to have one mean free path λ, which isn't calculated. Correlations that make electrons heavier are left out.", "These are the figures of the magnetic order that is given, and can change much with that order.", "The remaining notes are on the crystal's structure and ground state.", "r²SCAN puts the magnetic metals Cr, Fe and Co too low in energy beside many of their compounds, so one that has been made can seem unstable, most of all where that element is among its competing phases.", "r²SCAN can give a metal moments that are too large, or that the real one lacks, and can choose the wrong order."], "values": {"plasma_frequency_eV": 1.81, "rms_fermi_velocity_1e5_m_per_s": 1.45, "resistivity_times_mean_free_path_1e-16_ohm_m2": 24.9, "lowest_plasma_frequency_eV": 1.45, "highest_plasma_frequency_eV": 1.99, "resistivity_times_mean_free_path_along_best_axis_1e-16_ohm_m2": 21.2, "resistivity_times_mean_free_path_along_worst_axis_1e-16_ohm_m2": 34.5}, "structure": {"cell": {"a": 9.184, "b": 5.302, "c": 12.854, "beta": 103.81}, "sites": [["Ti", "8f", 0.1141, 0.0827, 0.0919], ["Ti", "8f", 0.219, 0.0834, 0.4082], ["Cr", "8f", 0.0551, 0.4165, 0.9147], ["Ge", "4e", 0, 0.8931, 0.25], ["Ge", "8f", 0.1546, 0.4287, 0.2499], ["C", "4c", 0.25, 0.25, 0], ["C", "8f", 0.083, 0.2508, 0.5]], "relaxed_in": "r²SCAN", "starting_structure": "a calculated one from the Open Quantum Materials Database"}, "ground_state": {"method": "r²SCAN", "program": "dft", "energy_above_hull_meV_per_atom": 52, "magnetic_order": "antiferromagnetic"}, "notes_on_the_results": {"notes": ["The plasma frequency is 1.99 eV at 2° from a, 1.94 along b and 1.45 at 2° from the normal to the ab plane, with a root mean square of 1.81. On their own k-mesh, these sums have 0.75 states per eV and atom at the Fermi level.", "The resistivity times λ is 21.2 × 10⁻¹⁶ Ω m² at 3° from a, 22.5 along b and 34.5 at 3° from the normal to the ab plane, with a harmonic mean of 24.9."]}, "run_times": {"this_property": ["r²SCAN single point with band energies, 5 runs (24 atoms, 300 k-points, spin-polarised): from 3.5 min (bands at 69 k-points) to 12 min (bands at 320 k-points) on 16 vCPUs (Intel Xeon), summing to 31 min.", "BoltzTraP2, band interpolation and Boltzmann transport, 3 runs (24 atoms, 18 bands): from 4 s (69 irreducible k-points) to 7 s (523 irreducible k-points) on 4 vCPUs (AMD EPYC), summing to 17 s.", "Together these used 8.2 vCPU-hours."]}}